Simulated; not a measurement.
{"film": "ScSi", "face": "ScSi(010)", "precursor": "ScBr3", "co_reactants": ["SiH3Cl"], "about": "A calculated cycle of thermal atomic layer deposition (ALD), in growth on one face of the film itself, so it says nothing of nucleation on another material. Its values are calculated, and use a measurement only where they say so. The precursor and the process may never have been tried, and volatility wasn't calculated. * marks an adsorbed species, (g) a gas and (s) a solid. Formulas show which atoms are joined, and no multiple bonds.", "caveat": "In rev-vdW-DF2's tests of this slab with Cl, CO and an adatom, a finer k-mesh than the energies' moved an energy of adsorption by up to 0.01 eV (0.6%), a wider cell (where the site was the same) by 0.007 eV (0.3%), and more held layers by 0.02 eV (1.1%), where the percentages are of those energies' mean size. Its low work function can bring the program's warning of density in the vacuum, but 7.5 Å more vacuum moved the energies of HN(CH₃)₂, CH₃ and Br by at most 0.001 eV (0.1% of their binding).", "series": ["Thermal ALD on ScSi(010) with SiH3Cl, in which the metal's precursor changes", "Thermal ALD on ScSi(010) from ScBr3, in which the co-reactant changes", "Thermal ALD from ScBr3 and SiH3Cl, in which the film or its face changes"], "conditions": "ScBr3 at 10 Pa for 2 s, then SiH3Cl at 100 Pa for 10 s, each followed by 5 s in vacuum. Single ScBr3 units are in equilibrium with larger molecules, which are taken to land as such units with no barrier.", "method": {"slab": "The slab was cut from the crystal at rev-vdW-DF2's lattice (a = 3.975, b = 9.870, c = 3.658 Å), and is 7.6 Å thick, with its lowest 50% of atoms held and Sc and Si outermost. In rev-vdW-DF2 it had the lowest surface energy of 26 endings of 9 low-index faces that aren't polar, each in its smallest cell, at chemical potentials midway between those of the film's equilibria with its two neighbouring solids.", "dft": "Plane-wave PAW DFT in our DFT code. Each adsorbed fragment and each step was calculated alone on a slab about 11 to 14 Å wide. Learned potentials proposed poses and paths, and rev-vdW-DF2 gave the structures and the adsorbates' harmonic vibrations. r²SCAN+rVV10, optB88-vdW and RPBE are single points on those. optB88-vdW is close kin to rev-vdW-DF2, so their agreement shows little. RPBE has no dispersion, and can leave a molecule unbound on those structures, which acts as a false barrier to its landing, so its kinetics means little for bulky precursors.", "network": "The steps were listed by rule: the loss of each ligand, the scissions of small fragments, chosen transfers of H and of ligands, and the ways to volatile products. A step outside that list may be faster. A metal complex or silane that any of our cycles doses is taken only in the pose in which it lands, even where a step makes it on the face. Some have a form that is lower by 0.2 to about 2 eV, so such a step can be far too slow.", "rates": "Harmonic transition-state theory, on the adsorbates' own modes less a saddle's lowest, with those under 50 cm⁻¹ raised to that, and ideal gases with their full entropy. There's no tunnelling, and equivalent paths count once. Diffusion and a molecule's landing in its adsorbed state are assumed to have no barrier. An atom joins or leaves a solid, with no barrier, as a bare adatom. On a flat face a lone one usually lies well above the solid, so the last ligand may leave more easily at a real step or island. A metal atom can also do so with one of the face's O, as at a kink, and in a further run with one halogen. Either can give etching, which may or may not be real. Where DFT's layers of a compound film's own elements, or of Al or Zn, gather into islands, atoms also pass straight between those and the solids, which can speed etching as well as growth, though a step's values are a lone adatom's. Other atoms first have to leave theirs.", "simulation": "Our own mean-field rate equations, with 15 sites a nm² and nothing fitted to measurements, ran from the clean face for up to 100 cycles. Residues can go on building up for thousands, so even a growth that isn't marked as still changing may later fall, or stop. By-products never return, one with a metal, Si or B but no C or H leaves no faster than its vapour pressure in that functional allows (where it isn't also a reactant, and the calculated solids and 100 Pa of O2 can make it up; RPBE's is often many powers of ten above the others', and can give false etching), and the face keeps its structure. In a cycle, residues stay on top and block the face, and a solid that their chemical potentials favour is only noted. The precursor was also run by itself, on the steps that all its cycles on this face share, and once more with its metal's carbides, nitrides, oxides and phosphides free to grow and one atomic layer of the film within reach. Any carbon of its own can also become graphite, with no barrier, in a third such run, and in no other. In those three its own O, and its N except on a nitride, are crowded as its other fragments are. No other solid has a surface of its own, so the model can miss the growth of an oxide that ends a real window. The cycles ended sooner only where they repeated exactly, or were very slow to integrate. Any others are marked as still changing if their deposit varied by over 5% plus 0.005 atoms a nm² in the last 30, unless they swing. A swing's mean can depend on the time steps. The metal and each calculated compound of the film's two elements can grow, with no barrier to nucleation or to mixing, though a bare metal atom reaches a compound only through its pure solid, and one atomic layer of the earlier film can react in each cycle, or in the whole of a reactant's run by itself. Many windows rest on that depth. Si or B that nothing takes up stays adsorbed, so its dose limits itself by assumption. Bare foreign adatoms that are under 1e-20 a site name no solid, unless the face also holds islands of them, or bare carbon chains.", "crowding": "A fragment's binding weakens as in DFT's layers of it, or of one with the same two or more atoms other than H, and steeply beyond the densest, which a small cell can make too sharp for a large ligand. Any other, and NH3, is raised by the layer's spreading pressure times its van der Waals footprint, and if it's volatile by at most its binding. Any attraction in DFT's layers is left out, unless single atoms gather into islands. A gas with a calculated vapour pressure counts as volatile above 1e-4 Pa, a sharp switch that can itself start or stop the growth. Only this cycle's own layers lend their curves, so another cycle on this face may crowd the same fragment differently. A molecule that may lie on top of the layer takes almost no room, so one that evaporates slowly can pile up past a layer. A metal complex's saddle is raised as its reactants are, and any other by the mean of its two sides. There are no hydrogen bonds between unlike species, so NH3 and H2O are hindered too much. In 5678 of our rev-vdW-DF2 calculations of a fragment or a saddle in a layer of another, made after this rule was chosen, the mean rise was 0.52 eV, and 0.80 eV by this rule, whose mean error was 0.50 eV (77% of the rises' mean size). 40% of those layers were of O, CO, Cl or F, and 75% on pure metals. A full layer can jam, since a step's products need their whole size in it, which can give a false lack of growth. Growth can be very sensitive to those sizes: making one residue 7% smaller cut one cycle's a hundredfold, and giving fragments that differ only in H their own sizes, in place of one, moved some onsets by over 200 K, in several functionals alike. The model also assumes that H crowds only H, that bare metal atoms crowd only each other, that a co-reactant's own O, N, halogen, Si, B, Al or Zn species crowd only each other (but for O beside a halide or oxide precursor), and that all the rest crowd each other. In DFT's layers those groups do crowd each other. The assumption stands in for a real layer's defects and for reactions on top of it, so the groups' amounts can add up to more than a real face holds. One further run has a single group."}, "checks_against_measurements": ["This model missed our pass mark against published processes (70% of each outcome right, and temperatures within 50 K, better than guessing their median and 75% in order). So did an earlier version, whose cases guided its changes. It ran at its own doses, on flat faces, and is fitted to no case, but wasn't built blind to any. Growth counted, self-limited or not, at any temperature that the paper tried, unless one foreign solid stayed favoured. The figures are rev-vdW-DF2's. Its new cases are too few for a pass. Of 6 processes that grew the metal, it grew it in 3, but all of those are just old cases with one more dose. In 6 that grew an oxide or a nitride, it grew no metal, but nothing else either. For 7 precursors, its temperatures of decomposition were a mean 219 K from the published ones (42% of the absolute temperature; +162 K with its sign), or 120 K (23%; +40 K) if their carbon can become graphite, against 85 K for guessing their median. Many of the published ones are only upper bounds, and one is disputed. On the old cases, which are no test of the changes, it grew the metal in 19 of the 24 that did (RPBE in 4, and rev-vdW-DF2 in 2 if every adsorbate crowds every other), and wrongly in 3 of the 11 that didn't. It was off by 78 K (16%; +58 K) in 18 lowest reported temperatures of growth, against 47 K for guessing, and by 267 K (50%; +255 K) in 8 of decomposition, or 126 K (24%; +37 K) with graphite, against 86 K. Temperatures outside 50 to 650 °C count as those ends, and without graphite 9 of the 15 precursors didn't decompose below 650 °C. Most of the processes that grew the metal burn the ligands of Ru, Rh or Ir, and none confirms the model's growth from a chloride, or of a silicide or an aluminide.", "The model also missed our pass mark on published processes for Co, Cu, Ni, Pt, W and four nitrides, with no silicide or aluminide among them. They were listed beforehand, but the model was then changed after runs on closely related cycles, and a few weren't calculated. In rev-vdW-DF2 it grew the metal in 13 of 15 that did (7 if every adsorbate crowds every other, and 4 in RPBE), though two of those were only a Cu precursor's own decomposition. The count stayed at 13 until more of nitrogen's steps were added, which made it 14, but that came after these results had been seen, so the gain is no test. It grew the metal in just 2 of 12 more that had been set aside as poorer tests. It grew a conducting nitride in 2 of 10 that did, and only from 450 °C. Of 28 that gave an oxide, another nitride or nothing, it wrongly grew the conductor in 11 (4 with that crowding), and nothing in 14. With O₂ or O₃ as the only co-reactant, all 12 processes of Co, Cu, Ni and W really gave oxides, but it gave the metal in 7. It was off by a mean 122 K (23% of the absolute temperature; +89 K with its sign) in 11 lowest reported temperatures of growth, most of all on the nitrides, against 79 K for guessing their median. In 11 temperatures of decomposition, many only bounds and none on Cu or Ni, it was off by 264 K (51%; +264 K), or 135 K (26%; +84 K) with graphite, against 66 K. Those figures count as 650 °C the 2 that didn't grow below that, and the 7 that didn't decompose (1 with graphite).", "Against the tabulated enthalpies of 26 whole reactions of 12 precursors (halides, carbonyls and RuO₄), for each molecule of precursor, the mean absolute error was 1.57 eV (47% of the mean size) in rev-vdW-DF2, 1.59 (47%) in r²SCAN+rVV10, 1.94 (57%) in optB88-vdW and 1.76 (52%) in RPBE. Every one was too far uphill in every method, so the methods' spread doesn't show this error. VASP repeated three of them in all but RPBE, and was a further 0.05 to 0.36 eV uphill (2% to 13% of the error). In rev-vdW-DF2, 93 differences between them of over 0.3 eV (5.1 on average) were 15% off, and 95% had the right sign. So rev-vdW-DF2 missed our pass mark (0.5 eV and 15%). For 3 that burn two precursors' ligands, the mean absolute error was 5.53 eV (8.9% of the mean size) in rev-vdW-DF2, 4.46 (7.1%) in r²SCAN+rVV10, 5.67 (9.1%) in optB88-vdW and 4.88 (7.8%) in RPBE. So rev-vdW-DF2 missed our pass mark (the same).", "Against 15 barriers of small molecules on Ru, Rh, Ir and NiAl, derived from measurements (three are those of functionals that match molecular beams, one of them RPBE), the mean absolute error was 0.41 eV (46% of the mean size) in rev-vdW-DF2, 0.50 (55%) in r²SCAN+rVV10, 0.35 (39%) in optB88-vdW and 0.16 (18%) in RPBE. On average rev-vdW-DF2 put the 7 from the gas 0.56 eV (77%) too low, the 5 splittings on the surface 0.29 eV (31%) too low and the 3 recombinations 0.28 eV (22%) too high. In rev-vdW-DF2, 29 differences between them of over 0.2 eV (0.87 on average) were 58% off, and 86% had the right sign. So rev-vdW-DF2 missed our pass mark (0.2 eV and 25%, with differences under 50% off and 85% right in sign). RPBE met it. Trends between faces are barely tested. No measured case had a halogen, a precursor or a large ligand, or was on Mo or a silicide.", "Against 9 binding energies of H, O and small molecules on Ru, Rh and Ir, derived from measurements, the mean absolute error was 0.33 eV (29% of the mean size) in rev-vdW-DF2, 0.49 (43%) in r²SCAN+rVV10, 0.33 (29%) in optB88-vdW and 0.29 (25%) in RPBE. In rev-vdW-DF2, all of them were too strong. RPBE's error is mostly that of NH₃ and two alkanes, which it binds too weakly or not at all. In rev-vdW-DF2, 7 differences between them of over 0.2 eV (0.61 on average) were 25% off, and 100% had the right sign. So rev-vdW-DF2 missed our pass mark (0.2 eV and 25%, with differences under 50% off and 85% right in sign). Trends between faces are barely tested. No measured case had a halogen, a precursor or a large ligand, or was on Mo or a compound."], "this_network": {"fragments": 46, "steps": {"with a saddle": 29, "with no saddle on their lowest proposed path": 13, "with an estimated top": 9, "dropped, since a fragment of theirs falls apart by itself": 13, "left out for want of a value": 2}, "layers": 7, "left_out": ["SiCl* + H* → HCl* + Si*", "SiHCl* → SiCl* + H*"]}, "how_steps_are_given": "Each functional's list is the reaction energy and the barrier (electronic, in eV), and log10 of the rate constant per second at 200, 300 and 400 °C. All are for the bare face, and count from reactants that lie apart, so crowding changes them. A rate is the constant times each reactant's coverage, and a landing's is for one site at its dose's pressure. The bonds and the prefactor are rev-vdW-DF2's, and the prefactor goes with the electronic barrier at 300 °C. The lists of fastest steps rank only scissions, chosen transfers and desorption, and not additions or most other reverse steps, which may be faster.", "cycle": {"simulation": "rev-vdW-DF2's at 625 °C", "outcome": "self-limited growth", "its last cycle's balance for each Sc atom, to two figures, without traces but with side reactions, which an endless supply of gas can make huge": "0.93 ScBr3(g) + 2.5 SiH3Cl(g) → ScSi(s) + 1.5 SiBr2(g) + 0.046 SiH3Br(g) + 2.5 H2(g) + 2.5 HCl(g)", "route": "One closed route along that cycle's net flows, for one unit of ScSi. Others run beside it, so its net reaction needn't be the balance.", "net": {"reaction": "ScBr3(g) + 5/2 SiH3Cl(g) → ScSi(s) + 3/2 SiBr2(g) + 5/2 H2(g) + 5/2 HCl(g)", "electronic energy, and free energy at 200, 300 and 400 °C with each gas at 1 bar, in eV": {"rev-vdW-DF2": [4.0, 2.24, 1.91, 1.57], "r²SCAN+rVV10": [4.73, 2.97, 2.64, 2.3], "optB88-vdW": [4.31, 2.56, 2.23, 1.89], "RPBE": [4.35, 2.59, 2.26, 1.92]}, "agreement": "The functionals agree on the sign at 300 °C, where they differ by up to 0.73 eV, or 32% of its mean size.", "by_other_methods": {"about": "Enthalpy at 298 K, partly from measurement. The gases and the solid's free atoms are in each method, in Gaussians, with rev-vdW-DF2's vibrations. The atoms condense by their elements' measured enthalpies of sublimation (CRC Handbook, 2000), and a compound forms from its elements in rev-vdW-DF2. It has no spin–orbit coupling, whose lowering of a heavy atom would put deposition further downhill. No rate or simulation uses it. Against the tabulated enthalpies of 12 reductions of gaseous halides and oxides by H₂, the mean absolute error was 0.46 eV (20% of the mean size) in ωB97M-V, 0.55 (23%) in ωB97M(2) and 0.35 (15%) in CCSD(T). So ωB97M-V missed our pass mark (0.5 eV and 15%). On the 26 reactions by which the slabs' methods were checked, the mean absolute error was 0.72 eV (21% of the mean size) in ωB97M-V, 0.85 (25%) in ωB97M(2) and 0.32 (9.4%) in CCSD(T). On the 3 that burn ligands, the mean absolute error was 1.68 eV (2.7% of the mean size) in ωB97M-V, 1.68 (2.7%) in ωB97M(2) and 0.32 (2.1%) in CCSD(T) (on the 1 that gave a value). No scored case had Rh or Ir.", "enthalpy_at_25_°C_eV": {"CCSD(T)": 4.2, "ωB97M-V": 3.96, "ωB97M(2)": 4.12}}}, "doses": [{"dose": "ScBr3", "sum": "ScBr3(g) + 5/2 Si* → ScSi(s) + 3/2 SiBr2(g)", "steps": [{"step": "ScBr3(g) → ScBr3*", "rev-vdW-DF2": [-4.05, 0.0, 0.2, 1.9, 3.0], "r²SCAN+rVV10": [-4.27, 0.0, -0.5, 1.3, 2.5], "optB88-vdW": [-4.17, 0.0, -0.1, 1.6, 2.8], "RPBE": [-2.83, 0.0, 2.6, 3.5, 3.6]}, {"step": "ScBr3* → ScBr2* + Br*", "rev-vdW-DF2": [0.56, 0.7, 5.4, 6.7, 7.6], "r²SCAN+rVV10": [0.43, 0.64, 6.0, 7.2, 8.0], "optB88-vdW": [0.53, 0.66, 5.8, 7.0, 7.9], "RPBE": [0.36, 0.61, 6.4, 7.5, 8.3], "bonds_at_the_saddle": "Sc–Br 3.67 Å", "log10_prefactor": 12.8}, {"step": "ScBr2* → ScBr* + Br*", "rev-vdW-DF2": [0.72, 1.13, 0.5, 2.6, 4.1], "r²SCAN+rVV10": [0.77, 1.23, -0.5, 1.7, 3.4], "optB88-vdW": [0.72, 1.13, 0.5, 2.6, 4.1], "RPBE": [0.68, 1.15, 0.3, 2.4, 4.0], "bonds_at_the_saddle": "Sc–Br 4.26 Å", "log10_prefactor": 12.6}, {"step": "ScBr* → Sc* + Br*", "rev-vdW-DF2": [0.48, 0.59, 6.4, 7.4, 8.2], "r²SCAN+rVV10": [0.64, 0.69, 5.2, 6.5, 7.4], "optB88-vdW": [0.48, 0.58, 6.4, 7.5, 8.2], "RPBE": [0.49, 0.61, 6.1, 7.2, 8.0], "bonds_at_the_saddle": "Sc–Br 3.69 Å", "log10_prefactor": 12.6}, {"step": "Br* + Si* → SiBr*, with no saddle by assumption", "times": "3/2", "note": "Many starts of SiBr* fell apart as they relaxed on the learned potential PET-MAD, so the simulation lets it split and rejoin with no saddle, beside any path that has one. DFT didn't test that.", "reaction_energy_eV": {"rev-vdW-DF2": 1.07, "r²SCAN+rVV10": 1.29, "optB88-vdW": 1.1, "RPBE": 1.26}}, {"step": "SiBr* + Br* → SiBr2*", "times": "3/2", "note": "Its lowest proposed path had no saddle. Any further barrier is the height of a pose on that path over the lowest one.", "rev-vdW-DF2": [1.28, 1.28, -0.6, 1.9, 3.7], "r²SCAN+rVV10": [1.47, 1.47, -2.6, 0.3, 2.2], "optB88-vdW": [1.33, 1.33, -1.1, 1.5, 3.3], "RPBE": [1.34, 1.34, -1.2, 1.4, 3.2], "log10_prefactor": 13.2}, {"step": "SiBr2* → SiBr2(g)", "times": "3/2", "rev-vdW-DF2": [3.42, 3.42, -19.0, -12.8, -8.5], "r²SCAN+rVV10": [3.65, 3.65, -21.4, -14.8, -10.2], "optB88-vdW": [3.47, 3.47, -19.6, -13.3, -8.9], "RPBE": [2.56, 2.56, -9.8, -5.3, -2.1], "log10_prefactor": 17.2}, {"step": "Sc* → Sc(s)", "reaction_energy_eV": {"rev-vdW-DF2": -1.38, "r²SCAN+rVV10": -1.45, "optB88-vdW": -1.35, "RPBE": -1.39}}, {"step": "Sc(s) + Si* → ScSi(s)", "reaction_energy_eV": {"rev-vdW-DF2": -1.31, "r²SCAN+rVV10": -1.31, "optB88-vdW": -1.24, "RPBE": -1.1}}]}, {"dose": "SiH3Cl", "sum": "5/2 SiH3Cl(g) → 5/2 H2(g) + 5/2 HCl(g) + 5/2 Si*", "steps": [{"step": "SiH3Cl(g) → SiH3Cl*", "times": "5/2", "rev-vdW-DF2": [-1.24, 0.0, 5.0, 5.0, 4.9], "r²SCAN+rVV10": [-1.3, 0.0, 5.0, 5.0, 4.9], "optB88-vdW": [-1.2, 0.0, 5.0, 5.0, 4.9], "RPBE": [-0.63, 0.0, 5.0, 5.0, 4.9]}, {"step": "SiH3Cl* → SiH3* + Cl*, with no saddle by assumption", "times": "5/2", "note": "Many starts of SiH3Cl* fell apart as they relaxed on the learned potential PET-MAD, so the simulation lets it split and rejoin with no saddle, beside any path that has one. DFT didn't test that.", "reaction_energy_eV": {"rev-vdW-DF2": -1.53, "r²SCAN+rVV10": -1.62, "optB88-vdW": -1.69, "RPBE": -1.59}}, {"step": "SiH3* → SiH2* + H*", "times": "5/2", "rev-vdW-DF2": [-0.17, 0.23, 10.7, 10.9, 11.1], "r²SCAN+rVV10": [-0.18, 0.24, 10.5, 10.8, 11.0], "optB88-vdW": [-0.1, 0.31, 9.8, 10.2, 10.5], "RPBE": [-0.03, 0.41, 8.7, 9.3, 9.7], "bonds_at_the_saddle": "Si–H 1.97 Å", "log10_prefactor": 12.9}, {"step": "SiH2* → SiH* + H*", "times": "5/2", "rev-vdW-DF2": [-0.46, 0.2, 11.2, 11.6, 11.8], "r²SCAN+rVV10": [-0.52, 0.22, 11.0, 11.4, 11.7], "optB88-vdW": [-0.5, 0.22, 11.1, 11.5, 11.7], "RPBE": [-0.5, 0.22, 11.0, 11.4, 11.7], "bonds_at_the_saddle": "Si–H 2.05 Å", "log10_prefactor": 13.3}, {"step": "SiH* → Si* + H*", "times": "5/2", "rev-vdW-DF2": [-0.17, 0.4, 9.0, 9.7, 10.2], "r²SCAN+rVV10": [-0.24, 0.42, 8.8, 9.5, 10.1], "optB88-vdW": [-0.21, 0.41, 8.9, 9.6, 10.1], "RPBE": [-0.25, 0.41, 8.9, 9.6, 10.2], "bonds_at_the_saddle": "Si–H 2.40 Å", "log10_prefactor": 13.2}, {"step": "Cl* + H* → HCl(g)", "times": "5/2", "note": "No minimum was found for HCl*, whose pieces stand for it.", "rev-vdW-DF2": [2.94, 2.94, -15.9, -10.5, -6.7], "r²SCAN+rVV10": [3.12, 3.12, -17.9, -12.1, -8.1], "optB88-vdW": [3.08, 3.08, -17.5, -11.8, -7.8], "RPBE": [2.57, 2.57, -12.0, -7.2, -3.9], "log10_prefactor": 15.3}, {"step": "2 H* → H2*", "times": "5/2", "rev-vdW-DF2": [0.55, 1.13, 2.1, 4.2, 5.7], "r²SCAN+rVV10": [0.62, 1.21, 1.3, 3.5, 5.1], "optB88-vdW": [0.6, 1.19, 1.5, 3.7, 5.2], "RPBE": [0.55, 1.19, 1.5, 3.7, 5.2], "bonds_at_the_saddle": "H–H 1.36 Å", "log10_prefactor": 14.1}, {"step": "H2* → H2(g)", "times": "5/2", "rev-vdW-DF2": [0.22, 0.22, 11.9, 12.1, 12.3], "r²SCAN+rVV10": [0.24, 0.24, 11.7, 11.9, 12.1], "optB88-vdW": [0.22, 0.22, 11.8, 12.1, 12.2], "RPBE": [0.05, 0.05, 13.0, 13.1, 13.1], "log10_prefactor": 14.0}]}]}, "competing_reactions": {"fastest_steps_of_each_reactant_and_ligand": {"ScBr3*": [{"step": "ScBr3* → ScBr2* + Br*", "values": "as above"}, {"step": "ScBr3* + Si* → ScBr2* + SiBr*", "rev-vdW-DF2": [1.63, 1.71, -5.4, -2.2, 0.0], "r²SCAN+rVV10": [1.72, 1.89, -7.3, -3.8, -1.3], "optB88-vdW": [1.63, 1.71, -5.4, -2.2, 0.1], "RPBE": [1.62, 1.84, -6.8, -3.3, -0.9], "bonds_at_the_saddle": "Sc–Br 3.93 Å, Br–Si 2.83 Å", "log10_prefactor": 12.9}, {"step": "ScBr3* + SiH3* → ScBr2* + SiH3Br*", "note": "Its lowest proposed path only rose, with no saddle, so the barrier is a lower bound for that path.", "rev-vdW-DF2": [1.76, 2.0, -9.4, -5.7, -3.1], "r²SCAN+rVV10": [1.75, 2.05, -9.9, -6.1, -3.4], "optB88-vdW": [1.82, 2.04, -9.8, -6.0, -3.4], "RPBE": [1.76, 2.14, -10.8, -6.8, -4.1], "log10_prefactor": 11.9}, {"step": "ScBr3* → ScBr3(g)", "rev-vdW-DF2": [4.05, 4.05, -24.6, -17.3, -12.2], "r²SCAN+rVV10": [4.27, 4.27, -27.0, -19.2, -13.8], "optB88-vdW": [4.17, 4.17, -25.9, -18.4, -13.1], "RPBE": [2.83, 2.83, -11.7, -6.6, -3.1], "log10_prefactor": 18.3}], "SiH3Cl*": [{"step": "SiH3Cl* → SiH3* + Cl*", "note": "Its lowest proposed path had no saddle. Any further barrier is the height of a pose on that path over the lowest one.", "rev-vdW-DF2": [-1.53, 0.0, 13.0, 13.1, 13.1], "r²SCAN+rVV10": [-1.62, 0.0, 13.0, 13.1, 13.1], "optB88-vdW": [-1.69, 0.0, 13.0, 13.1, 13.1], "RPBE": [-1.59, 0.0, 13.0, 13.1, 13.1], "log10_prefactor": 13.1}, {"step": "SiH3Cl* → SiH2Cl* + H*", "note": "Its top isn't a converged saddle, but is held where a learned potential's was.", "rev-vdW-DF2": [-0.59, 8.9, 9.6, 10.1], "r²SCAN+rVV10": [-0.54, 0.45, 8.4, 9.2, 9.7], "optB88-vdW": [-0.71, 0.4, 8.9, 9.5, 10.0], "RPBE": [-0.47, 0.49, 7.9, 8.8, 9.4], "log10_prefactor": 13.1}, {"step": "SiH3Cl* → SiH3Cl(g)", "rev-vdW-DF2": [1.24, 1.24, 2.7, 5.1, 6.7], "r²SCAN+rVV10": [1.3, 1.3, 2.1, 4.6, 6.3], "optB88-vdW": [1.2, 1.2, 3.2, 5.5, 7.0], "RPBE": [0.63, 0.63, 9.2, 10.4, 11.3], "log10_prefactor": 16.0}]}, "the_precursor_alone": {"about": "One dose and purge of the precursor on the clean face at 400 °C, in rev-vdW-DF2's simulation.", "gases_given_off_less_taken_up_per_nm2": {"[ScBr3]2(g)": -1.1, "ScBr3(g)": -0.3}, "left_on_each_nm2": {"ScBr3*": 2.6}, "one_of_its_routes": "[ScBr3]2(g) → 2 ScBr3*", "steps": [{"step": "[ScBr3]2(g) → 2 ScBr3*", "rev-vdW-DF2": [-6.17, 0.0, 3.5, 3.5, 3.3], "r²SCAN+rVV10": [-6.48, 0.0, 3.5, 3.5, 3.4], "optB88-vdW": [-6.36, 0.0, 3.5, 3.5, 3.4], "RPBE": [-4.2, 0.0, 3.5, 2.8, 1.2]}]}, "by_thermodynamics": {"about": "Each reactant's most favourable overall reaction by itself or with the film, whatever its rate, among the calculated solids and this network's gases, by rev-vdW-DF2's free energy at 300 °C.", "ScBr3": {"reaction": "[ScBr3]2(g) → 2 ScBr3(s)", "electronic energy, and free energy at 200, 300 and 400 °C with each gas at 1 bar, in eV": {"rev-vdW-DF2": [-2.66, -1.45, -1.22, -0.98], "r²SCAN+rVV10": [-3.05, -1.84, -1.6, -1.37], "optB88-vdW": [-3.05, -1.84, -1.6, -1.37], "RPBE": [-0.47, 0.73, 0.97, 1.2]}, "agreement": "The functionals disagree on the sign at 300 °C, where they differ by up to 2.57 eV, or 191% of its mean size."}, "SiH3Cl": {"reaction": "1/3 ScSi(s) + SiH3Cl(g) → 1/3 ScCl3(s) + 4/3 Si(s) + 3/2 H2(g)", "electronic energy, and free energy at 200, 300 and 400 °C with each gas at 1 bar, in eV": {"rev-vdW-DF2": [-1.14, -1.25, -1.26, -1.28], "r²SCAN+rVV10": [-1.18, -1.29, -1.3, -1.32], "optB88-vdW": [-1.24, -1.34, -1.36, -1.38], "RPBE": [-0.63, -0.74, -0.75, -0.77]}, "agreement": "The functionals agree on the sign at 300 °C, where they differ by up to 0.61 eV, or 52% of its mean size."}}, "decomposition_in_the_gas": {"method": "Single points in Gaussian bases in our DFT code, on PBE0-D3(BJ) structures, for the single steps that a search with the learned potential OrbMol-v2 found likeliest. Saddles have transition-state theory's rates, and bonds that break without one a ceiling, from rejoining at every collision. The rates are for 10 Pa of the vapour in 100 Pa of N2, and are forward ones alone, so less is lost where the products rejoin. Surfaces, chains and routes of several steps aren't counted, and can be far faster. Against 5 measured rates of silanes' and aluminium alkyls' eliminations at high pressure, the rates were off by a mean factor of 18.1 in ωB97M-V, 19.8 in PBE0-D3(BJ) and 86.0 in r²SCAN-D4. As free-energy barriers, in ωB97M-V, 8 differences between them of over 0.2 eV (0.68 on average) were 29% off, and 100% had the right sign. So ωB97M-V missed our pass mark (tenfold, with differences under 50% off and 85% right in sign). No transition metal's rate was checked, nor the slowing at low pressure. These rates aren't in the simulation.", "ScBr3": {"fastest_at_400_°C": "ScBr3 → ScBr2 + Br", "doubts": ["Some of these results are doubtful; see the notes after them."], "log10 of the calculated channels' forward rate per second at 200, 300 and 400 °C": {"ωB97M-V": [-34.6, -25.2, -18.7], "PBE0-D3(BJ)": [-36.3, -26.6, -19.9], "r²SCAN-D4": [-37.4, -27.5, -20.7], "ωB97M(2)": [-37.2, -27.4, -20.6], "CCSD(T)": [-40.9, -30.4, -23.1]}, "notes_on_the_results": {"doubts": ["These are the rates of the route through single ScBr3 alone, and neither the vapour's rate nor a ceiling on it: at 300 °C it's mostly oligomers, which may decompose far faster by themselves.", "The splitting of Sc2Br6 isn't counted as decomposition. In ωB97M-V, under 0.1% of the formula units in 10 Pa are single ScBr3 at 100 °C, and 17.3% at 400 °C. The total lacks their reactions with each other, and the oligomers' own channels."]}}, "SiH3Cl": {"fastest_at_400_°C": "SiH3Cl → SiHCl + H2", "log10 of the calculated channels' forward rate per second at 200, 300 and 400 °C": {"ωB97M-V": [-16.1, -11.2, -7.7], "PBE0-D3(BJ)": [-14.9, -10.2, -6.9], "r²SCAN-D4": [-14.4, -9.8, -6.6], "ωB97M(2)": [-17.2, -12.1, -8.5], "CCSD(T)": [-16.5, -11.5, -8.0]}}}}, "simulated_growth": {"about": "Simulated every 25 °C. Growth is the metal's atoms a nm² in the last cycle, and counts from 0.15. It's unlimited, as in chemical vapour deposition, if it's over 30 or if a dose of the precursor by itself still deposits over a quarter as much after 200 to 1,900 s of it, on the shared steps, which lack any traps or routes that this cycle's add. That deposit may then still be changing, by tenfold or more. What one reactant deposits otherwise is named at about that share, and etching is a net loss of the metal. Such rates assume an endless supply of gas. Self-limited growth needn't be saturated, since the cycle may clear the residues that stop a reactant by itself. A window is where growth is self-limited, the metal's share of the deposit is within 9 at.% of the film's, the precursor doesn't go on depositing with its residues, and no foreign solid is named. One is named only if it's favoured at the end of every dose (in unlimited growth, of the precursor's), among the elements and the incomplete set of compounds, nearly all binary, that were calculated. The face also has to hold over one atom a nm² of each of its foreign elements, even if only in whole ligands, so a solid may be favoured within a window too. Of several, the one that gains most for each of its atoms is named, though another may be more stable. All four functionals put every checked deposition from a halide, a carbonyl or RuO4 too far uphill, by about half of its enthalpy's mean size, so a lack of growth, or etching, may be false even where they agree.", "doubt": "In rev-vdW-DF2 ScBr3's dose is over 10,000 times its vapour pressure at 50 to 325 °C, so it would probably just condense there. The model doesn't let it, so any growth there may be false.", "rev-vdW-DF2": {"outcomes": {"50 to 600 °C": "no growth of ScSi", "625 to 650 °C": "self-limited growth"}, "°C": [100, 150, 200, 250, 300, 350, 400], "Sc in a cycle": [0, 0, 0, 0, 0, 0, 0], "Si in a cycle": [0, 0, 0, 0, 0, 0, 0], "Sc from the precursor alone": [0, 0, 0, 0, 0, 0, 0], "at_400_°C_where_the_cycles_give_no_growth": {"left_on_each_nm2": {"Si*": 19, "ScBr3*": 2.5, "Br*": 0.25}, "most_limiting_step": "ScBr* → Sc* + Br*, in the dose and purge of SiH3Cl. Its barrier on the bare face is 0.59 eV. Made ten times faster both ways, it raises the growth a few cycles later from 0.00024 to 0.0017, the most of 17 tried that pile up no residue. Over the last 20 of 200 more cycles the mean growth is 0.00028 with that haste, and 0.00012 without. It makes a bare adatom, which real growth may not need."}}, "r²SCAN+rVV10": {"outcomes": {"50 to 650 °C": "no growth of ScSi"}, "°C": [100, 150, 200, 250, 300, 350, 400], "Sc in a cycle": [0, 0, 0, 0, 0, 0, 0], "Si in a cycle": [0, 0, 0, 0, 0, 0, 0], "Sc from the precursor alone": [0, 0, 0, 0, 0, 0, 0], "at_400_°C_where_the_cycles_give_no_growth": {"left_on_each_nm2": {"Si*": 18, "ScBr3*": 2.6, "Br*": 0.059}, "most_limiting_step": "ScBr* → Sc* + Br*, in the dose and purge of SiH3Cl. Its barrier on the bare face is 0.69 eV. Made ten times faster both ways, it raises the growth a few cycles later from 6.4e-05 to 0.00045, the most of 18 tried that pile up no residue. Over the last 20 of 200 more cycles the mean growth is 8.8e-05 with that haste, and 3.4e-05 without. It makes a bare adatom, which real growth may not need."}}, "optB88-vdW": {"outcomes": {"50 °C": "no growth of ScSi, with solid ScCl3 favoured", "75 to 575 °C": "no growth of ScSi", "600 to 650 °C": "self-limited growth"}, "°C": [100, 150, 200, 250, 300, 350, 400], "Sc in a cycle": [0, 0, 0, 0, 0, 0, 0], "Si in a cycle": [0, 0, 0, 0, 0, 0, 0], "Sc from the precursor alone": [0, 0, 0, 0, 0, 0, 0], "at_400_°C_where_the_cycles_give_no_growth": {"left_on_each_nm2": {"Si*": 18, "ScBr3*": 2.5, "Br*": 0.18}, "most_limiting_step": "ScBr* → Sc* + Br*, in the dose and purge of SiH3Cl. Its barrier on the bare face is 0.58 eV. Made ten times faster both ways, it raises the growth a few cycles later from 0.0002 to 0.0014, the most of 17 tried that pile up no residue. Over the last 20 of 200 more cycles the mean growth is 0.00028 with that haste, and 0.00011 without. It makes a bare adatom, which real growth may not need."}}, "RPBE": {"outcomes": {"50 to 625 °C": "no growth of ScSi", "650 °C": "self-limited growth"}, "°C": [100, 150, 200, 250, 300, 350, 400], "Sc in a cycle": [0, 0, 0, 0, 0, 0, 0], "Si in a cycle": [0, 0, 0, 0, 0, 0, 0], "Sc from the precursor alone": [0, 0, 0, 0, 0.012, 0.026, 0.015], "at_400_°C_where_the_cycles_give_no_growth": {"left_on_each_nm2": {"Si*": 16, "Br*": 3.4}, "most_limiting_step": "SiBr* + Br* → SiBr2*, in the dose and purge of ScBr3. Its barrier on the bare face is 1.34 eV. Made ten times faster both ways, it raises the growth a few cycles later from 0.00027 to 0.0016, the most of 16 tried that pile up no residue. Over the last 20 of 200 more cycles the mean growth is 0.0031 with that haste, and 0.00019 without."}}, "rev-vdW-DF2, if every adsorbate crowds every other": {"50 to 150 °C": "no growth of ScSi, with solid ScCl3 favoured", "175 to 650 °C": "no growth of ScSi"}, "rev-vdW-DF2, if a metal atom can join or leave the film with one halogen, as at a kink": {"50 to 525 °C": "no growth of ScSi", "550 to 650 °C": "self-limited growth"}}, "one_simulated_cycle": {"about": "Cycle 8 of rev-vdW-DF2's simulation at 625 °C, on each nm². Only the largest amounts are given.", "doses": [{"dose": "ScBr3", "gases_given_off_less_taken_up": {"SiBr2(g)": 0.28, "ScBr3(g)": -0.18, "[ScBr3]2(g)": -0.0065}, "left_after_its_purge": {"Si*": 18, "Br*": 3.9}, "change_in_solids": {"ScSi(s)": 0.19}}, {"dose": "SiH3Cl", "gases_given_off_less_taken_up": {"SiH3Cl(g)": -0.49, "HCl(g)": 0.49, "H2(g)": 0.47, "SiH3Br(g)": 0.0089}, "left_after_its_purge": {"Si*": 18, "Br*": 3.9}, "change_in_solids": {}}]}, "simulated_window_up_to_400_°C": {"rev-vdW-DF2": "none", "r²SCAN+rVV10": "none", "optB88-vdW": "none", "RPBE": "none", "agreement": "No functional has one.", "rev-vdW-DF2, if every adsorbate crowds every other": "none", "rev-vdW-DF2, if the steps whose tops weren't found have no barrier": "none", "rev-vdW-DF2, if a metal atom can join or leave the film with one halogen, as at a kink": "none"}}